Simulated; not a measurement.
{"formula": "Cs3RbAg2P2", "space_group": "Pm", "property": "refractive index and optical absorption", "method": {"name": "r²SCAN+rVV10 by independent particles, moved to HSE06's gap, without excitons, local fields, phonons or spin–orbit coupling", "program": "dft", "known_error": "In our tests on 54 crystals with direct gaps over 1.2 eV, it missed the refractive index measured below the gap by 3% on average, while Abbe numbers were about a quarter too high, and absorption near the edge was often only half the measured."}, "notes": ["The onsets share the error of HSE06's gap. In our tests on 80 compounds of Cu or Ag, HSE06 missed the measured gap by 0.35 eV on average, and was usually too narrow.", "The remaining notes are on the crystal's structure and ground state.", "The gap in r²SCAN+rVV10 is typically 20 to 30% too narrow, by our tests."], "caution": "Some of these results are doubtful; see the notes after them.", "values": {"refractive_index_at_long_wavelengths": 2.54, "electronic_permittivity": 6.45, "refractive_index_at_589_nm": 3.12, "refractive_index_at_589_nm_by_polarisation": {"at 33° from a": 2.57, "at 51° from c": 3.3, "along b": 3.44}, "birefringence_at_long_wavelengths": 0.317, "birefringence_at_589_nm": 0.87, "abbe_number": null, "onset_of_direct_absorption_at_1_per_μm_eV": 1.84, "onset_above_band_gap_eV": 0.25, "onset_of_direct_absorption_at_10_per_μm_eV": 2.33, "direct_absorption_at_589_nm_per_μm": 1.9, "efficiency_of_an_ideal_solar_cell_0.5_μm_thick_by_direct_absorption_percent": 23.1}, "structure": {"cell": {"a": 6.559, "b": 6.195, "c": 6.805, "beta": 107.27}, "sites": [["Cs", "1a", 0, 0, 0], ["Cs", "1a", 0.3512, 0, 0.6648], ["Cs", "1b", 0.0769, 0.5, 0.3678], ["Rb", "1b", 0.7322, 0.5, 0.6996], ["Ag", "2c", 0.5405, 0.2493, 0.1881], ["P", "1a", 0.7745, 0, 0.4308], ["P", "1b", 0.316, 0.5, 0.9397]], "relaxed_in": "r²SCAN+rVV10", "starting_structure": "a calculated one from the Open Quantum Materials Database"}, "ground_state": {"method": "r²SCAN+rVV10", "program": "dft", "energy_above_hull_meV_per_atom": 5, "magnetic_order": "none"}, "notes_on_the_results": {"notes": ["Every transition is moved up by 0.40 eV, which makes the least direct gap 1.60 eV, as in HSE06. That is also its band gap, to within 0.02 eV.", "The transition across r²SCAN+rVV10's least direct gap, at Γ, is weak: its Kane energy 2|p|²/m is 0.28 eV, as a mean over polarisations. The first transition at that point whose mean Kane energy is 1 eV or more lies 0.54 eV higher.", "Some polarisation reaches 1 per μm at 1.64 eV, and at 2.13 eV all of them do, a spread of 0.49 eV. The first polarisation lies at 34° from a and the last along b, 90° apart.", "Up to 9 eV, the mean ε₂, smoothed by 0.1 eV, has a peak of 9.5 at 3.6 eV.", "Light of 589 nm lies above the direct gap, so the index there is the real part of a complex one, which we haven't tested and which can change fast with the wavelength. The mean index rises by 0.2825 from 656 to 486 nm, for an Abbe number of 7.6, which doesn't count, since the crystal absorbs at or near those wavelengths.", "Sunlight (AM1.5G) offers 25.7 mA/cm² above the band gap of 1.59 eV, of which a film 500 nm thick on a mirror, with no reflection at its front, absorbs 19.5. With only the radiative loss of a perfect absorber with that gap, a film's efficiency would be 23.1%."]}, "run_times": {"this_property": ["HSE06 single point with band energies (8 atoms, 64 k-points, bands at 2 k-points): 32 s on 16 vCPUs (Intel Xeon).", "r²SCAN+rVV10 single point with independent-particle optics (8 atoms, 72 k-points, 36-point k-mesh for the optics, 88 bands, k·p interpolation between the k-points): 82 s on 4 vCPUs (Intel Xeon).", "r²SCAN+rVV10 single point with independent-particle optics (8 atoms, 72 k-points, 1 k-point for the optics, 14 empty bands): 62 s on 4 vCPUs (Intel Xeon).", "Together these used 18 vCPU-minutes."]}}